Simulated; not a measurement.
{"material": "amorphous SiO₂/largely crystalline HfO₂ with an oxide layer of 75% Ho and 25% Ge", "family": "dipole layers between amorphous silica and largely crystalline hafnia", "design": {"dopant": "Ho", "codopant": "Ge", "share": 25}, "added_cations_1e14_per_cm2": {"Ge": 1.81, "Ho": 5.44}, "method": "Learned potentials made this structure. NEP89 quenched the two films, and PET-MAD relaxed them, and then, with every mass set to 25 u, melted the middle of the stack at 5000 K, held it at 3200 K for 4.5 ps, cooled it to 1400 K in 9 ps and then to 100 K, and relaxed it. r²SCAN in our DFT code at 500 eV (PAW, Γ point, dipole correction) then relaxed it for up to 12 steps, towards 0.12 eV/Å. Atoms tagged 0 stayed where the potentials put them, and those tagged 2 moved as one body. The undoped stacks' and crystalline oxides' values were calculated beforehand in our DFT code, with the same PAW files. A threshold shift is the vacuum step of a blank, which is the same stack with a layer of HfO₂, less this stack's. The learned potential is poor for open 4f shells, so it melted Y in place of Ho, and only the DFT relaxation tells the two apart. There Ho is trivalent, with its 4f electrons held in the core, so their levels are left out of the gap.", "check_against_measurements": "This method missed its check: for six elements, differences between mean shifts were 0.32 V off, where 0.25 was allowed and predicting no change gives 0.44. That supports a large change's direction, and not its size. The other quantities are unchecked. No measured shift was compared for Ge. No measured shift was compared for Ho.", "limits": "There is no silicon channel, gate metal or fixed charge, and the layer was put at the interface by hand. The potentials have no explicit long-range electrostatics. PET-MAD's energies favour large dipoles more than r²SCAN's do, so it probably exaggerates differences between layers. The slab's free faces can set its gap. The melt's height is fixed by an assumed volume for each oxide, which the added thickness mostly repeats.", "note": "This is one small glass. Its step scatters from glass to glass by 0.6 to 1.2 V, depending on the layer, so only the mean of many is a prediction. A state's shares are as our DFT code divides it among the atoms, and another division would give other shares.", "caution": "Some of these results are doubtful; see the notes after them.", "zero_of_the_shifts": "The blank only adds HfO₂ to HfO₂, which should shift nothing, yet its vacuum step lies 0.26 ± 0.05 V from that of the stack with no layer, for an unknown cause. So the zero of these shifts is unsure by about that much, and those from the blank were mostly more negative than the measured ones.", "threshold_shift_of_all_cells_V": {"mean": -0.332, "standard_error": 0.077, "cells": 127, "mean_from_the_stack_with_no_layer": -0.067}, "r2SCAN": {"vacuum_step_hafnia_less_silica_eV": -2.369, "slab_gap_eV": 3.39, "highest_filled_state_shares": {"O": 0.95, "Si": 0.04, "Hf": 0.0, "Ho": 0.01, "Ge": 0.0}, "lowest_empty_state_shares": {"O": 0.41, "Si": 0.0, "Hf": 0.59, "Ho": 0.0, "Ge": 0.0}, "threshold_shift_V": 1.371, "largest_force_left_eV_per_angstrom": 0.065, "dopants": {"Ge": {"effective_coordination_number": 4.22, "oxygen_bond_angstrom": 1.785, "share_of_its_oxygens_on_Si": 0.11, "share_of_its_oxygens_on_Hf": 0.67}, "Ho": {"effective_coordination_number": 5.03, "oxygen_bond_angstrom": 2.249, "share_of_its_oxygens_on_Si": 0.33, "share_of_its_oxygens_on_Hf": 0.56}}, "Si_O_Si_bridges": 44, "oxygens_on_one_Si": 8, "O_O_bonds": 0}, "structure_from_the_learned_potentials": {"cell_angstrom": [10.5, 10.5, 29.0], "elements": "O O Si Si Si Si O Si O O O Si O O O O O O O O Si Si Si Si O O O O O O O Si O O O O O O Si O Si O O O Si Si Si Si O O Si Si Si O O O Si O O O O O O Si Si Si O O O O O O Hf O O O Hf O Hf O O Hf Hf O Hf O O O O Hf O Hf Hf O O O O O O O O O O O O O O O O Hf O O Hf Hf O Hf O O O O Hf Hf Hf O Hf Hf Hf Hf O O O O O O Hf O O O O Hf Hf O O Hf O O Ho O O Ho Ge O O O Ho O Ho Ge O O Ho O Ho O O", "tags": "010000111110011101010010010000100010011011011011111011111011000100110000112111222221222122211122112221212111111212222112121212211211222112112121111111111111111111111", "positions_angstrom": [[1.488, 1.186, 6.864], [2.37, 3.23, 11.407], [5.208, 3.607, 6.208], [2.001, 6.512, 8.429], [0.108, 1.765, 7.558], [2.524, 10.424, 6.638], [3.015, 5.765, 11.91], [9.059, 2.43, 12.767], [2.346, 3.952, 16.244], [5.758, 9.901, 12.603], [7.534, 2.462, 12.041], [10.142, 4.735, 7.858], [2.964, 9.984, 8.157], [9.028, 7.396, 9.728], [4.745, 9.651, 10.112], [8.91, 8.198, 16.596], [0.076, 7.246, 5.064], [3.791, 1.38, 12.434], [6.92, 10.474, 6.077], [3.595, 1.48, 9.772], [5.449, 0.636, 6.41], [6.545, 5.991, 6.35], [3.803, 6.537, 10.743], [3.738, 6.014, 6.073], [5.057, 3.62, 7.824], [6.369, 3.699, 10.005], [7.717, 6.801, 5.594], [5.443, 2.107, 5.731], [2.614, 6.814, 5.24], [1.752, 9.341, 5.706], [2.554, 7.116, 9.822], [5.653, 4.68, 8.888], [9.348, 0.839, 7.049], [1.266, 7.563, 7.433], [7.166, 8.837, 10.719], [9.539, 5.99, 7.038], [3.376, 6.123, 7.658], [4.201, 2.23, 15.258], [9.045, 5.892, 10.368], [9.103, 8.836, 6.179], [2.832, 1.656, 11.209], [0.201, 1.648, 9.137], [10.342, 3.314, 7.078], [9.077, 4.068, 13.131], [6.914, 4.012, 11.513], [9.23, 7.217, 5.994], [2.514, 4.384, 12.534], [5.642, 9.007, 11.298], [4.633, 5.483, 9.848], [9.226, 4.733, 9.217], [0.048, 0.839, 10.533], [4.172, 0.146, 9.036], [3.715, 3.792, 15.328], [7.746, 5.402, 11.208], [10.214, 5.89, 11.512], [1.544, 0.615, 11.115], [10.185, 5.312, 13.03], [7.96, 9.428, 8.274], [1.088, 4.568, 13.289], [9.613, 10.004, 10.312], [6.523, 4.466, 5.782], [3.907, 4.44, 5.645], [3.986, 0.092, 5.891], [8.451, 8.944, 9.764], [1.427, 7.761, 5.816], [8.323, 10.082, 6.847], [4.842, 7.57, 11.432], [9.781, 6.271, 14.238], [5.176, 6.732, 5.883], [1.083, 5.178, 8.469], [6.45, 5.825, 8.0], [5.37, 0.556, 8.03], [7.427, 1.454, 19.764], [3.75, 8.192, 18.189], [7.414, 4.054, 22.113], [2.299, 7.089, 15.763], [5.465, 9.51, 18.42], [9.241, 4.005, 16.271], [7.415, 7.835, 23.492], [0.42, 6.588, 21.911], [3.915, 4.06, 22.123], [5.666, 5.171, 22.396], [3.913, 7.838, 23.498], [9.225, 5.451, 20.227], [5.665, 10.427, 22.405], [0.415, 4.059, 22.122], [9.165, 1.289, 23.885], [7.402, 2.604, 17.95], [2.164, 1.294, 23.892], [3.915, 2.59, 23.516], [5.665, 1.291, 23.882], [0.355, 6.786, 19.749], [7.428, 6.664, 19.822], [2.19, 2.759, 19.945], [2.165, 8.986, 23.929], [2.165, 3.739, 23.936], [3.822, 5.514, 18.205], [7.39, 10.35, 18.31], [9.161, 3.734, 23.934], [0.418, 9.313, 22.112], [3.907, 1.341, 21.929], [5.612, 0.147, 20.226], [2.163, 6.544, 23.876], [3.708, 0.197, 18.418], [7.413, 1.336, 21.927], [0.4, 5.478, 18.126], [9.92, 1.952, 11.513], [0.461, 2.896, 18.106], [5.609, 5.444, 20.24], [7.386, 1.078, 16.289], [6.032, 8.22, 16.952], [3.903, 6.589, 21.912], [9.367, 9.558, 18.188], [0.417, 7.836, 23.497], [5.667, 8.982, 23.924], [2.165, 10.432, 22.41], [7.415, 9.309, 22.106], [5.796, 7.914, 19.713], [7.495, 5.412, 18.22], [3.913, 9.314, 22.113], [2.116, 9.381, 18.773], [0.415, 2.589, 23.517], [3.919, 1.617, 19.904], [9.166, 6.539, 23.864], [0.377, 1.622, 19.836], [9.165, 5.17, 22.396], [2.164, 5.176, 22.401], [3.91, 6.787, 19.806], [5.679, 2.643, 19.963], [5.668, 3.736, 23.935], [9.104, 2.71, 19.859], [2.18, 0.209, 20.362], [5.663, 6.542, 23.863], [0.417, 1.341, 21.93], [7.415, 2.587, 23.513], [2.119, 5.427, 20.145], [9.168, 0.195, 20.2], [9.164, 8.98, 23.922], [7.282, 9.918, 15.139], [9.118, 4.078, 18.241], [9.166, 10.426, 22.406], [8.985, 7.943, 19.536], [7.413, 6.583, 21.909], [2.132, 4.133, 18.39], [0.55, 0.152, 18.483], [5.384, 0.51, 16.777], [0.289, 6.731, 16.147], [6.823, 6.81, 14.953], [9.557, 1.72, 14.1], [5.658, 1.417, 13.314], [7.343, 8.271, 15.726], [0.577, 8.163, 18.086], [2.118, 7.943, 20.155], [3.848, 2.694, 17.993], [7.334, 4.668, 14.691], [9.304, 0.689, 16.778], [5.668, 4.105, 18.333], [3.761, 1.296, 16.729], [2.139, 0.847, 16.347], [6.939, 2.437, 14.972], [0.271, 2.1, 15.904], [3.494, 4.127, 13.784], [4.261, 6.842, 16.328], [6.101, 4.281, 12.862], [4.981, 4.684, 15.92]]}, "structure_after_r2SCAN": {"cell_angstrom": [10.5, 10.5, 29.0], "elements": "O O Si Si Si Si O Si O O O Si O O O O O O O O Si Si Si Si O O O O O O O Si O O O O O O Si O Si O O O Si Si Si Si O O Si Si Si O O O Si O O O O O O Si Si Si O O O O O O Hf O O O Hf O Hf O O Hf Hf O Hf O O O O Hf O Hf Hf O O O O O O O O O O O O O O O O Hf O O Hf Hf O Hf O O O O Hf Hf Hf O Hf Hf Hf Hf O O O O O O Hf O O O O Hf Hf O O Hf O O Ho O O Ho Ge O O O Ho O Ho Ge O O Ho O Ho O O", "tags": "010000111110011101010010010000100010011011011011111011111011000100110000112111222221222122211122112221212111111212222112121212211211222112112121111111111111111111111", "positions_angstrom": [[1.488, 1.186, 6.864], [2.236, 3.142, 11.335], [5.208, 3.607, 6.208], [2.001, 6.512, 8.429], [0.108, 1.765, 7.558], [2.524, 10.424, 6.638], [3.023, 5.644, 11.932], [8.958, 2.137, 12.663], [2.058, 3.502, 16.119], [5.711, 9.945, 12.528], [7.506, 2.231, 11.838], [10.142, 4.735, 7.858], [2.964, 9.984, 8.157], [8.928, 7.302, 9.732], [4.716, 9.583, 10.063], [8.612, 7.656, 16.525], [0.076, 7.246, 5.064], [3.546, 1.261, 12.466], [6.92, 10.474, 6.077], [3.632, 1.476, 9.799], [5.449, 0.636, 6.41], [6.545, 5.991, 6.35], [3.781, 6.488, 10.778], [3.738, 6.014, 6.073], [5.057, 3.62, 7.824], [6.356, 3.611, 9.926], [7.717, 6.801, 5.594], [5.443, 2.107, 5.731], [2.614, 6.814, 5.24], [1.752, 9.341, 5.706], [2.539, 7.063, 9.854], [5.653, 4.68, 8.888], [9.348, 0.839, 7.049], [1.266, 7.563, 7.433], [7.114, 8.773, 10.702], [9.539, 5.99, 7.038], [3.376, 6.123, 7.658], [3.944, 1.827, 15.133], [8.954, 5.8, 10.362], [9.103, 8.836, 6.179], [2.731, 1.57, 11.161], [0.154, 1.617, 9.133], [10.342, 3.314, 7.078], [9.018, 3.76, 13.05], [6.896, 3.814, 11.437], [9.23, 7.217, 5.994], [2.419, 4.268, 12.486], [5.594, 8.98, 11.276], [4.664, 5.473, 9.886], [9.194, 4.68, 9.196], [0.036, 0.691, 10.452], [4.172, 0.146, 9.036], [3.46, 3.376, 15.254], [7.681, 5.25, 11.228], [10.106, 5.767, 11.52], [1.543, 0.444, 10.958], [10.037, 5.077, 12.984], [7.96, 9.428, 8.274], [1.006, 4.495, 13.258], [9.599, 9.868, 10.278], [6.523, 4.466, 5.782], [3.907, 4.44, 5.645], [3.986, 0.092, 5.891], [8.394, 8.866, 9.742], [1.427, 7.761, 5.816], [8.323, 10.082, 6.847], [4.776, 7.557, 11.489], [9.47, 5.901, 14.229], [5.176, 6.732, 5.883], [1.083, 5.178, 8.469], [6.45, 5.825, 8.0], [5.37, 0.556, 8.03], [7.114, 0.91, 19.596], [3.473, 7.646, 18.06], [7.097, 3.464, 21.944], [2.03, 6.656, 15.724], [5.153, 8.989, 18.24], [8.994, 3.53, 16.152], [7.098, 7.245, 23.323], [0.102, 5.999, 21.742], [3.597, 3.47, 21.954], [5.348, 4.581, 22.228], [3.596, 7.248, 23.329], [8.913, 4.862, 20.057], [5.348, 9.837, 22.236], [0.098, 3.469, 21.954], [8.847, 0.699, 23.716], [7.124, 2.087, 17.814], [1.846, 0.704, 23.723], [3.597, 2.0, 23.347], [5.348, 0.701, 23.714], [0.043, 6.233, 19.603], [7.12, 6.108, 19.654], [1.882, 2.188, 19.803], [1.848, 8.396, 23.76], [1.847, 3.149, 23.767], [3.508, 4.986, 18.079], [7.086, 9.823, 18.155], [8.844, 3.145, 23.765], [0.1, 8.723, 21.944], [3.59, 0.751, 21.76], [5.281, -0.429, 20.062], [1.846, 5.954, 23.707], [3.373, -0.342, 18.216], [7.096, 0.747, 21.758], [0.11, 4.948, 17.987], [9.969, 1.747, 11.518], [0.151, 2.361, 17.973], [5.31, 4.87, 20.073], [7.1, 0.569, 16.111], [5.713, 7.732, 16.763], [3.585, 5.999, 21.743], [9.062, 9.038, 18.056], [0.099, 7.246, 23.328], [5.35, 8.392, 23.755], [1.848, 9.842, 22.241], [7.098, 8.719, 21.937], [5.512, 7.354, 19.522], [7.186, 4.87, 18.046], [3.596, 8.724, 21.944], [1.821, 8.808, 18.618], [0.097, 2.0, 23.348], [3.607, 1.05, 19.728], [8.849, 5.949, 23.695], [0.083, 1.06, 19.672], [8.847, 4.58, 22.227], [1.847, 4.586, 22.232], [3.628, 6.237, 19.65], [5.368, 2.07, 19.78], [5.35, 3.146, 23.766], [8.804, 2.134, 19.727], [1.883, -0.374, 20.2], [5.346, 5.952, 23.694], [0.099, 0.751, 21.761], [7.097, 1.998, 23.344], [1.803, 4.848, 20.008], [8.871, -0.381, 20.032], [8.846, 8.39, 23.753], [7.07, 9.39, 15.034], [8.807, 3.532, 18.126], [8.849, 9.836, 22.237], [8.685, 7.374, 19.409], [7.096, 5.993, 21.74], [1.832, 3.603, 18.258], [0.278, -0.388, 18.305], [5.11, 0.056, 16.66], [0.048, 6.256, 16.087], [6.579, 6.284, 14.835], [9.282, 1.354, 14.005], [5.488, 1.463, 13.122], [7.085, 7.748, 15.596], [0.26, 7.621, 17.968], [1.817, 7.368, 20.004], [3.53, 2.172, 17.852], [7.324, 4.254, 14.663], [9.011, 0.192, 16.662], [5.366, 3.566, 18.156], [3.481, 0.82, 16.544], [1.864, 0.393, 16.124], [6.713, 2.052, 14.904], [-0.003, 1.552, 15.816], [3.368, 3.875, 13.737], [3.993, 6.333, 16.193], [6.035, 3.898, 12.793], [4.716, 4.203, 15.935]]}, "notes_on_the_results": {"known_limit": "Where our DFT code holds a lanthanide's 4f shell in the core, it uses pslibrary's PAW files with an added f projector. That projector was set by agreement with VASP, so a repeat in VASP isn't wholly independent. "}, "run_times": ["melt and quench of 2 cells with the learned potential PET-MAD, 64 runs (165 atoms): 2,125 to 6,753 s each on 4 vCPUs (AMD EPYC, Intel Xeon).", "r²SCAN relaxation in our DFT code, 128 runs (165 atoms): 125 to 867 s each on 16 vCPUs (AMD EPYC, Intel Xeon).", "HSE06 single point in our DFT code, 4 runs (165 atoms): 452 to 1,089 s each on 16 vCPUs (AMD EPYC, Intel Xeon)."]}